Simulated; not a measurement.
{"formula": "Mg6ZrO8", "space_group": "Fm-3m", "property": "point defect", "of": {"defect": "Co on Zr's site"}, "method": {"name": "r²SCAN supercell at one k-point, searched from several starting structures in PBEsol, relaxed in VASP, given its energies by single points in our DFT code, corrected for its size, and set against HSE06's band edges", "program": "VASP 6.6.1 for the supercells' structures, with our DFT code for their energies, our DFT code for the band edges and the permittivity, and pydefect 0.10.1 for the correction", "known_error": "Twenty-nine levels of Ti to Cu, nearly all in tetrahedral semiconductors, were 0.2 eV from measured ones on average, but both in gaps of over 3.5 eV were 0.8 too high; formation energies were 0.5 eV off for Schottky and Frenkel pairs, nearly all in halides, and a like calculation of neutral oxygen vacancies was 0.8 eV off. All those tests but the oxygen vacancies' had VASP's energies for the supercells, and not our DFT code's. The cells weren't relaxed again in our DFT code, which would usually change the energies only slightly. A capture's relaxation and emission peak are more sensitive to that."}, "notes": ["The remaining notes are on the crystal's structure and ground state.", "The gap in r²SCAN is typically 20 to 30% too narrow, by our tests."], "caution": "Some of these results are doubtful; see the notes after them.", "values": {"host_band_gap_eV": 6.21, "stable_charges": [1, 0, -1, -2], "transition_levels": [{"charges": "+1/0", "above_valence_band_eV": 1.06, "below_conduction_band_eV": 5.15}, {"charges": "0/-1", "above_valence_band_eV": 2.58, "below_conduction_band_eV": 3.64}, {"charges": "-1/-2", "above_valence_band_eV": 5.19, "below_conduction_band_eV": 1.02}], "formation_energy_with_fermi_level_at_valence_band_top_eV": {"+1": -2.77, "0": -1.71, "-1": 0.87, "-2": 6.06, "-3": 12.54}, "formation_energy_with_fermi_level_in_mid_gap_eV": -2.24, "growth_for_these_energies": {"favours_the_defect": "most", "chemical_potentials_from_elements_at_0_K_eV": {"Co": -1.81, "Zr": -9.03}, "in_equilibrium_with": ["the phases into which the crystal would decompose, in its place", "O₂ gas at 1000 K and 1 bar", "solid MgO from the Materials Project", "solid ZrO₂ from the Materials Project", "solid MgCo₂O₄ from the Materials Project"]}, "unpaired_electrons": {"+1": 2, "0": 1, "-1": 0, "-2": 3}, "capture_of_a_carrier": {"charge_before": 0, "captures": "electron", "zero_phonon_line_eV": 3.64, "relaxation_energy_eV": 0.88, "mean_phonon_energy_meV": 75, "huang_rhys_factor": 11.8, "classical_barrier_to_nonradiative_capture_eV": 2.14, "emission_peak_if_radiative_eV": 2.75, "emission_width_at_300_K_eV": 0.64}}, "structure": {"cell": {"a": 8.577}, "sites": [["Mg", "24d", 0, 0.25, 0.25], ["Zr", "4a", 0, 0, 0], ["O", "8c", 0.25, 0.25, 0.25], ["O", "24e", 0.2404, 0, 0]], "relaxed_in": "r²SCAN", "starting_structure": "a guess, made by putting other elements into a structure that a learned potential had relaxed, and scaling its cell"}, "ground_state": {"method": "r²SCAN", "program": "our DFT code", "energy_above_hull_meV_per_atom": 139, "magnetic_order": "none"}, "notes_on_the_results": {"notes": ["The perfect crystal gains by a distortion that a defect or a carrier set off in another calculation, so it is probably unstable at 0 K, and these numbers are for the undistorted form.", "Its formation energy is below zero at every Fermi level, so either the crystal takes up this defect in bulk, or a competing phase that would limit it isn't listed.", "Charges from +3 to −3 were calculated, in a supercell of 90 atoms whose images lie 10.5 Å apart. There, at one mean-value k-point, away from Γ, VASP relaxed 33 defect structures with PBEsol, and then, with r²SCAN, the best at each charge that the defect held. A relaxation stops, often at its first step in the second functional, once it is predicted to gain under 4 meV more in the first or 8 meV in the second, and that gain is counted. One that runs out of steps may have up to 50 meV left. The size correction (after Kumagai and Oba) uses a static permittivity of 12.2.", "Aligned by the mean electrostatic potential, HSE06's valence-band top lies 0.87 eV below r²SCAN's, and its conduction-band bottom 0.06 eV above r²SCAN's, whose gap is 5.28 eV with the supercell's settings. Unless it is said below, a deep level stays put while those edges move, so its depth changes by that edge's shift.", "The formation energies and levels are from single points in our DFT code with r²SCAN, at the same k-point, on the structures that VASP relaxed: the perfect cell's and the defect's at charges of +1, 0, −1, −2 and −3. The elements' energies are our DFT code's too, as the chemical potentials are. The structures, the spins, the orbitals that decide which states count and the relaxation that follows a capture are VASP's. So are r²SCAN's own gap and band edges above, and the energy by which the perfect crystal traps a carrier, which therefore compares only roughly with the energies here. Any other structure's energy is VASP's, plus the two codes' difference at the nearest of those charges.", "At a charge of −1, it has 6 O at 1.94 Å, where Zr had 6 O at 2.06 Å. At a charge of −2, with three unpaired electrons and 88% of the atoms' spin on one Co, it has 6 O at 2.08 Å, where Zr had 6 O at 2.06 Å. At a charge of 0, with one unpaired electron and 90% of the atoms' spin on one Co, it has 6 O at 1.89 to 1.92 Å, where Zr had 6 O at 2.06 Å. At a charge of +1, with two unpaired electrons and 83% of the atoms' spin on one Co, it has 6 O at 1.87 Å, where Zr had 6 O at 2.06 Å.", "These energies put the crystal 139 meV per atom above its competing phases of other formulas, so it is taken as level with them, which narrows the chemical potentials' range or fixes them.", "At a charge of 0 the defect can capture an electron from the conduction-band bottom, which frees 3.64 eV. The atoms then move, by 0.8 amu^½ Å in mass-weighted distance, and give 0.88 eV to phonons, so the emission peaks at 2.75 eV. Of that relaxation, 0.47 eV is the correction for the cell's size, mostly for the ions' polarisation beyond it. The motion and its forces are only those within the cell. By the forces that set off that motion, the phonons' mean energy is 75 meV, and so the Huang–Rhys factor is 12. That makes the band 0.60 eV wide at half its height in the cold, and 0.64 eV at 300 K. The two states' parabolas cross 2.1 eV up, which is the classical barrier to capture without light. Any error in HSE06's gap passes into these energies. Stiff modes rule the phonons' mean energy, so the Huang–Rhys factor is a lower bound. This isn't the light of a transition within Co's own d or f shells, which wasn't calculated. The electron is taken from its band's edge, though by this method it first traps itself in this crystal, by 0.56 eV, which would lower the zero-phonon line by as much. In our tests in GaN, this method's emission peaks were 0.15 to 0.9 eV too low.", "At a charge of −2 at least one starting structure didn't settle, or rearranged the whole cell, and is left out. Where Co has a partly filled d or f shell, its levels are less sure, since r²SCAN misplaces such a shell.", "O₂ is taken as no richer than at 1000 K and 1 bar, and all else is at 0 K. No growth is in equilibrium with so unstable a crystal. Its own atoms' chemical potentials are on average 0.14 eV higher than those that are used, and one element's may be many times that, which would shift the formation energies, but not the levels.", "The size correction reaches 1.8 eV, so the energy at a charge of −3 is less sure. Only the nearest neighbours are listed, so longer bonds may be left out. HSE06 often makes so wide a gap too narrow, by a few tenths of an eV or, in the widest, by over 2 eV, so levels may lie further from one edge or both than is given, and one just inside the true gap may be missed. The edges' error also passes into the formation energies of charged states, and of those with a shallow or localised carrier."]}, "run_times": {"this_property": ["Our DFT code, r²SCAN single point (15 atoms, 4×4×4 k-mesh): 4 s on 4 vCPUs (AMD EPYC).", "Our DFT code, HSE06 single point with band energies (15 atoms, 3×3×3 k-mesh, bands at 1 k-point): 13 s on 16 vCPUs (AMD EPYC).", "Our DFT code, r²SCAN single point with band energies (15 atoms, 5×5×5 k-mesh, bands at 4 k-points): 6 s on 4 vCPUs (AMD EPYC).", "Our DFT code, r²SCAN DFPT Γ-point phonons, permittivity and Born charges with their ground state (15 atoms, 4×4×4 k-mesh, further k-points of its own for the field's response): 17 s on 16 vCPUs (AMD EPYC).", "pydefect, finite-size charge corrections, 38 runs: 2 to 3 s each on 4 vCPUs, summing to 88 s.", "Our DFT code, r²SCAN single point, 6 runs (90 atoms, 1 k-point): from 23 s to 2.4 min (spin-polarised) on 4 vCPUs (Intel Xeon), summing to 7.1 min.", "Its runs, timed or not, include those on the perfect crystal, and any on an element, but not those behind its hull of competing phases."]}}